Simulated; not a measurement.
{"formula": "Pd2CuAu", "space_group": "R-3m", "property": "Mössbauer parameters", "of": {"nucleus": "197Au"}, "method": {"name": "r²SCAN", "program": "dft", "known_error": "Those of linear gold(I) were 11 to 38% too small, and those of square-planar gold(III) up to 1.9 mm/s off, most of all where the measured one is near zero."}, "notes": ["Spin–orbit coupling is left out, which can move the gradients at and beside Au. In our tests it moved some heavy elements' by next to nothing, and Bi's in Bi₂Se₃ by over half."], "caution": "The crystal's structure or ground state is in some doubt; see the notes after the results.", "structure": {"cell": {"a": 2.789, "c": 26.429}, "sites": [["Pd", "6c", 0, 0, 0.2563], ["Cu", "3a", 0, 0, 0], ["Au", "3b", 0, 0, 0.5]], "relaxed_in": "r²SCAN", "starting_structure": "a calculated one from the Alexandria database"}, "values": {"sites": {"Au": {"isomer_shift_mm_per_s": null, "quadrupole_splitting_mm_per_s": 0.3, "Vzz_1e21_V_per_m2": 2.81, "asymmetry": 0, "Vzz_axis": "along c"}}}, "ground_state": {"method": "r²SCAN", "program": "dft", "energy_above_hull_meV_per_atom": 45, "magnetic_order": "none"}, "notes_on_the_results": {"notes": ["The parameters are for atoms at rest. Velocities are for the γ ray of 77.3 keV. The splitting has the sign of eQVzz, for the ground level's tabulated quadrupole moment Q of +547 mb (Stone, IAEA, INDC(NDS)-0833, 2021).", "At Au the isomer shift comes out as +0.06 mm/s.", "By Löwdin's projections in the DFT code, Au's d orbitals hold 9.74 electrons, and dxy + dx²−y² − (dxz + dyz)/2 − dz² is −0.01, with z along the axis of Vzz. These counts move charge from anions to cations, so they compare only between sites with like neighbours, and to about 0.03 electron. A positive imbalance makes Vzz more positive, but uneven p orbitals, which aren't counted, often outweigh it.", "The isomer shift is against a source in Pt, from the density at the nucleus by a straight line that is fitted to the measured shifts of 12 sites. It misses those by nearly a fifth of their range, so the shift isn't given as a value.", "The remaining notes are on the crystal's structure and ground state.", "Another structure of this formula, one from Alexandria in space group P4/mmm, lies 33 meV per atom below the crystal."]}, "run_times": {"this_property": ["r²SCAN single point with electric field gradients (4 atoms, 21,296 k-points): 97 s on 4 vCPUs (Intel Xeon).", "r²SCAN single point with electric field gradients on a coarser k-mesh as a check (4 atoms, 8,192 k-points): 54 s on 4 vCPUs (Intel Xeon).", "r²SCAN single point (4 atoms, 3,456 k-points): 39 s on 4 vCPUs (Intel Xeon).", "Together these used 13 vCPU-minutes."]}}